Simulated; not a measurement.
{"material": "anatase TiO₂ with 2 Sc for Ti and 2 F for O in 8 formula units, in the lowest arrangement found, stress-free", "wanted": "its permittivity, soft modes and gap, as a capacitor's dielectric", "series": ["anatase TiO₂ with 2 M for Ti and 2 F for O in 8 formula units, in the lowest arrangement found, stress-free: M changes", "anatase TiO₂ with 2 Sc for Ti in 8 formula units, made neutral, in the lowest arrangement found, stress-free: what makes it neutral changes", "anatase TiO₂ with n times 1 Sc for Ti and 1 F for O, in the lowest arrangement found, stress-free: the share changes"], "method": "Plane-wave PAW DFT in VASP 6.6.1 (a patched build, r10), at 0 K and without spin, in a neutral periodic cell, Ti₆Sc₂O₁₄F₂. It has a cutoff of 600 eV, mostly the GW potentials, a correction for Pulay stress, and 8 k-points, moved a quarter of a step off Γ. The learned potential PET-MAD relaxed all 90 distinct arrangements of the added and missing atoms. It then searched for distortions from 222 shaken starts, and PBEsol relaxed its lowest 6 minima and went on from the lowest. The arrangements had two searches, of which the second and longer favoured symmetric ones, and replaced the first only if PBEsol put it 3 meV per formula unit lower. Each functional relaxed the atoms and the lattice itself, and went on downhill wherever a vibration at Γ was unstable, alone or with a strain, whose stiffness was taken from the learned potential. So only distortions with this cell's period were tried. Force constants are by central differences: along all 69 directions in PBEsol, and along the soft and polar ones (16 in r²SCAN+rVV10 and 19 in the LDA) in the others, with PBEsol's between the rest. Optical permittivities and Born charges are by perturbation theory, which VASP doesn't have for meta-GGAs. So each permittivity that is labelled r²SCAN+rVV10 has that functional's structure and forces, but PBEsol's optical part and Born charges on that structure. For fields of 1 MV/cm, the atoms are relaxed at fixed strain under the field's forces on their zero-field Born charges, with the symmetry that the field leaves. Gaps are on a finer mesh through Γ. A hybrid's is for the r²SCAN+rVV10 structure, as PBEsol's gap there plus the hybrid's change from it on a coarse mesh. The dielectric-dependent hybrid is PBE0 with its share of exact exchange set to 1 over PBEsol's mean optical permittivity there.", "definitions": "Permittivities are relative and at fixed strain, for one domain with classical ions at 0 K, and have no part from moving walls, hopping defects or carriers. a, b and c are the conventional axes of the ideal anatase structure, as this cell deforms them. Where it shears them, values along a, b and c are along the three perpendicular directions that lie nearest to them. A mean is a third of the trace. A numerical range is for every force constant being 0.1 eV/Å² stiffer or softer, and a permittivity is given as over a value where a direction that carries a dipole is too flat to resolve. The permittivity between two fields is the change in electric displacement over the change in field, each applied to the relaxed cell. An axis's soft mode is the lowest transverse vibration that gives at least a tenth of the ions' permittivity along it, or else the one that gives most. Where several give about a tenth, a slight change in the forces can change which that is. A negative frequency is an imaginary one. A polar distortion is one that allows a polarisation which the ions on their ideal sites wouldn't, and may be only a dopant's off-centring. Shifts are from the nearest ideal sites, less the anions' mean shift. Their polarisation has no part from the electrons, and includes that of the atoms that move around a dopant or vacancy, which isn't ferroelectricity. Space groups hold within 0.012 Å, and coordinations are Hoppe's effective ones. A cell's framework is the bonds of the cations on Ti's sites, up to 1.3 times each one's mean length. The cell counts as its phase while it keeps most of the ideal framework's bonds, gains few others, and keeps roughly its shape, so it may be tilted, distorted, or rebuilt around a dopant.", "known_errors": ["Against measurements, where the first method is judged by marks that were set beforehand. In these checks alone, a cell with any polar distortion counts as having a 1/ε of 0, since none of the measured crystals is ferroelectric.", "1/ε of rutile, anatase, SnO₂ and GeO₂ at room temperature, in r²SCAN+rVV10, PBEsol and the LDA: 7 values are off by a mean 27%, 31% and 21%, or with signs −23%, −31% and −19% (mark 20%). That misses.", "1/ε of rutile, titanates and BaZrO₃ under 50 K, in r²SCAN+rVV10, PBEsol and the LDA: 6 values are off by a mean 32%, 49% and 31%, or with signs −27%, −49% and −2.7% (mark 20%). That misses.", "1/ε between undoped oxides or their axes, in r²SCAN+rVV10, PBEsol and the LDA: 20 changes are off by 23%, 24% and 26% of their mean size (mark 50%); the sign is right in 20, 20 and 20 of 20 (mark 80%). That passes. Scored again afterwards, with each polar cell's own permittivity: 20 changes are off by 24%, 26% and 26% of their mean size; the sign is right in 20, 19 and 20 of 20.", "1/ε with doping or alloying, in rutile, perovskites and MgO, where Al in rutile has only a sign, in r²SCAN+rVV10, PBEsol and the LDA: 7 changes are off by 132%, 122% and 136% of their mean size (mark 50%); the sign is right in 8, 5 and 7 of 10 (mark 80%). That misses. Scored again afterwards, with each polar cell's own permittivity: 7 changes are off by 62%, 72% and 63% of their mean size; the sign is right in 8, 6 and 7 of 10.", "SrTiO₃'s permittivity between ±1 MV/cm at room temperature, from a fit that is probably extrapolated, and which of two directions in rutile a field lowers more, in r²SCAN+rVV10, PBEsol and the LDA: 1 value is off by 39%, 54% and 17%, or with signs 39%, 54% and 17% (mark 30%); the sign is right in 1, 1 and 1 of 1 (mark 100%). That misses.", "Undoped oxides' soft modes at room temperature, in r²SCAN+rVV10, PBEsol and the LDA: 11 values are off by a mean 17%, 27% and 15%, or with signs −14%, −27% and −9% (mark 15%). That misses.", "Undoped oxides' lattice constants at room temperature, in r²SCAN+rVV10, PBEsol and the LDA: 12 values are off by a mean 0.2%, 0.3% and 1.2%, or with signs −0.2%, −0.3% and −1.2% (mark 0.5%). That passes.", "Undoped oxides' optical permittivity, which for the first method is PBEsol's on its structure, in r²SCAN+rVV10, PBEsol and the LDA: 7 values are off by a mean 15%, 16% and 15%, or with signs 15%, 16% and 15% (mark 10%). That misses.", "Undoped oxides' gaps, mostly optical ones, in HSE06, the dielectric-dependent hybrid, r²SCAN+rVV10, PBEsol and the LDA: 18 values are off by a mean 8%, 6%, 29%, 42% and 40%, or with signs −2.6%, 3.0%, −29%, −42% and −40% (mark 10%); 11 changes are off by 38%, 20%, 38%, 48% and 43% of their mean size (mark 50%); the sign is right in 10, 11, 10, 9 and 10 of 11 (mark 80%). That passes.", "A ferroelectric cell's permittivity is that of one frozen domain. So a dopant or strain that makes it more polar can lower it here, and yet raise it at room temperature, by bringing the Curie point nearer. No such permittivity has a check against measurements.", "A finer k-mesh moved a soft mode's force constant by up to 0.1 eV/Å² in rutile, anatase and SrTiO₃, which is about 3% of a permittivity of 100, and 30% of one of 1,000. Equivalent axes can differ by as much. Four cases were repeated whole on finer meshes, which moved their gaps by under 1%.", "In the first 63 repeats in Quantum ESPRESSO, with other potentials, PBEsol's 1/ε differed by a median 3%. Soft crystals differed more: KTaO₃'s permittivity was about 330 here and 2,500 there, and BaO's 109 and 75.", "A doped cell is one arrangement, and not an average over them. So the arrangement, and the cell's shape, can decide the sign of a change, and of a trend with the share.", "The learned potential slightly favours polar forms. Of the first 135 cells that were searched again from another seed, two ended lower, by 1 and 4 meV per formula unit. "], "static_permittivity_along_a_b_c": {"r²SCAN+rVV10": [41.4, 39.1, 17.5], "PBEsol": [43.8, 40.0, 18.1], "LDA": [38.1, 34.6, 17.4]}, "mean_static_permittivity": {"r²SCAN+rVV10": 32.7, "PBEsol": 34.0, "LDA": 30.0}, "optical_permittivity_along_a_b_c": {"PBEsol on the r²SCAN+rVV10 structure": [5.79, 5.3, 4.88], "PBEsol": [5.74, 5.29, 4.86], "LDA": [5.86, 5.34, 4.92]}, "along a (the most polarisable axis in PBEsol)": {"static_permittivity's_numerical_range": {"r²SCAN+rVV10": [40.8, 42.1], "PBEsol": [43.1, 44.5], "LDA": [37.6, 38.6]}, "permittivity_between_fields_of_±1_MV_per_cm": {"r²SCAN+rVV10": 41.1, "PBEsol": 43.3, "LDA": 37.7}, "polarisation_gained_in_each_field_uC_per_cm2": {"r²SCAN+rVV10": [3.55, 3.55], "PBEsol": [3.75, 3.75], "LDA": [3.25, 3.25]}, "energy_stored_in_each_field_J_per_cm3": {"r²SCAN+rVV10": [1.75, 1.75], "PBEsol": [1.86, 1.86], "LDA": [1.6, 1.6]}}, "soft_mode_along_a_b_c_per_cm": {"r²SCAN+rVV10": [152, 76, 149], "PBEsol": [142, 76, 141], "LDA": [160, 75, 156]}, "its_share_of_the_ions'_permittivity": {"r²SCAN+rVV10": [0.25, 0.13, 0.18], "PBEsol": [0.27, 0.12, 0.11], "LDA": [0.23, 0.1, 0.12]}, "the_cell's_lowest_and_highest_optical_vibration_per_cm": {"PBEsol": [55, 812]}, "gap_eV": {"r²SCAN+rVV10": 2.72, "PBEsol": 2.35, "LDA": 2.3, "HSE06": 3.89, "dielectric-dependent hybrid": 4.05}, "dielectric-dependent_hybrid's_share_of_exact_exchange": 0.188, "space_group": {"r²SCAN+rVV10": "C2/m", "PBEsol": "C2/m", "LDA": "C2/m"}, "a_b_c_A": {"r²SCAN+rVV10": [3.85, 3.802, 9.838], "PBEsol": [3.848, 3.791, 9.878], "LDA": [3.811, 3.773, 9.726]}, "angles_deg": {"r²SCAN+rVV10": [88.9, 90.0, 90.0], "PBEsol": [88.7, 90.0, 90.0], "LDA": [88.9, 90.0, 90.0]}, "volume_per_formula_unit_A3": {"r²SCAN+rVV10": 35.99, "PBEsol": 36.02, "LDA": 34.96}, "mean_polar_shift_of_Ti_along_a_b_c_A": {"r²SCAN+rVV10": [0.0, 0.0, 0.0], "PBEsol": [0.0, 0.0, 0.0], "LDA": [0.0, 0.0, 0.0]}, "what_explains_them_in_r²SCAN+rVV10": {"by_element": {"Sc": {"mean_bond_A": 2.069, "shortest_bond_A": 2.033, "coordination": 5.9, "largest_shift_A": 0.09, "mean_PBEsol_born_charge_along_a_b_c_e": [4.53, 3.92, 4.77]}, "Ti": {"mean_bond_A": 1.929, "shortest_bond_A": 1.804, "coordination": 5.6, "largest_shift_A": 0.3, "mean_PBEsol_born_charge_along_a_b_c_e": [6.23, 5.77, 4.65]}, "O": {"largest_shift_A": 0.19, "mean_PBEsol_born_charge_along_a_b_c_e": [-3.22, -2.69, -2.45]}, "F": {"largest_shift_A": 0.13, "mean_PBEsol_born_charge_along_a_b_c_e": [-0.72, -2.39, -1.57]}}, "framework's_bonds": {"ideal": 48, "lost": 0, "new": 0}, "valence_edge": {"over_the_mean_potential_at_the_oxygen_cores_eV": 122.19, "elements'_shares": {"O": 0.96}}, "conduction_edge": {"over_the_mean_potential_at_the_oxygen_cores_eV": 124.92, "elements'_shares": {"Ti": 0.97}}}, "changes": {"from": "anatase TiO₂, stress-free", "1000 over the mean static permittivity": {"r²SCAN+rVV10": 9.6, "PBEsol": 10.1, "LDA": 10.9, "methods_agree_on_the_sign": "yes"}, "the permittivity between fields of ±1 MV/cm along the most polarisable axis": {"r²SCAN+rVV10": -16.2, "PBEsol": -19.3, "LDA": -15.4, "methods_agree_on_the_sign": "yes"}, "the gap, in eV": {"r²SCAN+rVV10": 0.17, "PBEsol": 0.21, "LDA": 0.19, "HSE06": 0.2, "dielectric-dependent hybrid": 0.55, "methods_agree_on_the_sign": "yes"}}, "wholly_in_r²SCAN+rVV10": {"method": "The same structure and force constants, with r²SCAN+rVV10's own optical permittivity and Born charges, from finite fields on a k-mesh of their own. In tests in PBEsol, such meshes made the optical permittivity 2 to 3% too low.", "static_permittivity_along_a_b_c": [39.6, 37.3, 16.9], "optical_permittivity_along_a_b_c": [5.22, 4.8, 4.51]}, "r²SCAN+rVV10_structure": {"cell_A": [[3.85, 3.802, 0.037], [3.85, -3.802, -0.037], [0.0, -0.093, -9.837]], "fractional_positions": {"Sc": "0.0083 0.4917 0.5073; 0.2417 0.2583 0.2427", "Ti": "0.4856 0.0144 0.5287; 0.0086 0.0039 0.9948; 0.2414 0.7461 0.7552; 0.7539 0.2586 0.7552; 0.7644 0.7356 0.2213; 0.4961 0.4914 0.9948", "O": "0.9840 0.5160 0.2941; 0.9994 0.5006 0.7227; 0.9893 0.9945 0.7937; 0.2506 0.2494 0.0273; 0.2660 0.2340 0.4559; 0.4782 0.0218 0.7173; 0.9848 0.0017 0.1929; 0.2652 0.7483 0.5571; 0.2607 0.7555 0.9563; 0.5055 0.5107 0.7937; 0.7517 0.2348 0.5571; 0.7718 0.7282 0.0327; 0.7445 0.2393 0.9563; 0.4983 0.5152 0.1929", "F": "0.5147 0.9853 0.2846; 0.7353 0.7647 0.4654"}}, "run_times": ["a search with the learned potential PET-MAD (24 atoms): 174 s on 16 vCPUs (AMD EPYC).", "a search with the learned potential PET-MAD (24 atoms): 137 s on 32 vCPUs (Intel Xeon).", "PBEsol relaxation in VASP, 7 runs (24 atoms): 131 to 315 s each on 16 vCPUs (AMD EPYC, Intel Xeon).", "PBEsol forces on displaced atoms in VASP, 2 runs (24 atoms): 1,252 to 1,420 s each on 16 vCPUs (AMD EPYC).", "r²SCAN+rVV10 relaxation in VASP (24 atoms): 927 s on 16 vCPUs (Intel Xeon).", "PBEsol permittivity and Born charges by perturbation theory in VASP, 2 runs (24 atoms): 851 to 969 s each on 16 vCPUs (AMD EPYC).", "r²SCAN+rVV10 forces on displaced atoms in VASP, 3 runs (24 atoms): 437 to 1,439 s each on 16 vCPUs (AMD EPYC, Intel Xeon).", "r²SCAN+rVV10 relaxation under constant forces in VASP (24 atoms): 895 s on 16 vCPUs (AMD EPYC).", "r²SCAN+rVV10 levels on a fine mesh in VASP (24 atoms): 622 s on 16 vCPUs (AMD EPYC).", "PBEsol relaxation under constant forces in VASP (24 atoms): 192 s on 16 vCPUs (AMD EPYC).", "PBEsol levels on a fine mesh in VASP, 2 runs (24 atoms): 228 to 296 s each on 16 vCPUs (AMD EPYC, Intel Xeon).", "LDA relaxation in VASP (24 atoms): 230 s on 16 vCPUs (AMD EPYC).", "LDA forces on displaced atoms in VASP, 3 runs (24 atoms): 87 to 445 s each on 16 vCPUs (AMD EPYC, Intel Xeon).", "LDA permittivity and Born charges by perturbation theory in VASP (24 atoms): 525 s on 16 vCPUs (AMD EPYC).", "LDA relaxation under constant forces in VASP (24 atoms): 213 s on 16 vCPUs (AMD EPYC).", "LDA levels on a fine mesh in VASP (24 atoms): 225 s on 16 vCPUs (AMD EPYC).", "HSE06 single point in VASP (24 atoms): 591 s on 32 vCPUs (AMD EPYC).", "dielectric-dependent hybrid single point in VASP (24 atoms): 419 s on 32 vCPUs (Intel Xeon).", "r²SCAN+rVV10 permittivity and Born charges in finite fields in VASP (24 atoms): 1,960 s on 32 vCPUs (Intel Xeon)."]}